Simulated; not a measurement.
{"formula": "Mn4Pd5Pt", "space_group": "C2/m", "property": "relaxed structure and formation energy", "method": {"name": "r²SCAN", "program": "dft", "known_error": "On magnetic metals in our tests, it missed measured formation enthalpies by 0.08 eV per atom and volumes by 2% on average. Its competing phases and elements may have used any of our builds. Put on one zero, their energies agreed within 0.13 meV per atom in nine of ten, but about one magnetic run in fifty ended in another state."}, "notes": ["A learned potential took the relaxation's first steps, and DFT finished it. No distortion of lower symmetry was looked for, except any that an order of spins or orbitals brings, so the crystal may be unstable against one.", "The values with spin–orbit coupling rest on a further run, with no atom moved and the spins started along c. All the others leave it out.", "The hull is built from a list of measured and predicted phases of these elements, in the same method. Most of those were relaxed by a learned potential and then loosely by DFT, which in a few left the potential's cell as it was.", "In our tests the cohesive energies of 22 transition metals missed by 0.4 eV per atom on average, and a compound carries its elements' errors in proportion.", "The states at the Fermi level are averaged over about 0.1 eV.", "A label such as Mn1 counts that element's sites, in the structure's order.", "The formation energy is relative to antiferromagnetic δ-Mn (lower in r²SCAN than its usual form), fcc Pd (ferromagnetic in r²SCAN, unlike the real metal; the moments lower that metal by about 10 meV per Pd atom) and fcc Pt.", "Our list of phases has no other structure of this formula, so none was compared.", "r²SCAN can give a metal moments that are too large, or that the real one lacks, and can choose the wrong order.", "r²SCAN's large moments on Mn made several metals' volumes over 5% too large in our tests."], "values": {"formation_energy_eV_per_atom": -0.525, "energy_above_hull_meV_per_atom": 13, "cohesive_energy_eV_per_atom": 4.43, "band_gap_eV": 0.0, "states_at_fermi_level_per_eV_per_atom": 0.34, "unenhanced_sommerfeld_coefficient_mJ_per_K2_per_mol_of_atoms": 0.8, "density_g_per_cm3": 10.61, "volume_Å3_per_atom": 14.82, "magnetic_order": "antiferromagnetic", "kind_of_order_is_decided_in_this_method": true, "net_moment_μB_per_formula_unit": 0.0, "formation_energy_with_spin_orbit_eV_per_atom": -0.517, "band_gap_with_spin_orbit_eV": 0.0, "states_at_fermi_level_with_spin_orbit_per_eV_per_atom": 0.35, "dimensions_of_bonding": 3, "is_polar": false, "nearest_neighbours_Å": {"Mn–Pd": 2.65, "Mn–Pt": 2.69, "Pd–Pt": 2.73}, "neighbours": {"Mn1": "7 Pd at 2.65 to 2.74 Å, 1 Pt at 2.69 Å and 4 Mn (2 at 2.88 and 2 at 2.90 Å) [cuboctahedron]", "Mn2": "8 Pd at 2.72 to 2.77 Å, 2 Pt at 2.74 Å and 2 Mn at 2.88 Å [cuboctahedron]", "Pd1": "2 Pt at 2.73 Å, 4 Mn at 2.75 Å and 6 Pd (2 at 2.78 and 4 at 2.81 Å) [cuboctahedron]", "Pd2": "7 Mn at 2.67 to 2.77 Å and 5 Pd (1 at 2.78, 2 at 2.82 and 2 at 2.84 Å) [cuboctahedron]", "Pd3": "6 Mn at 2.65 to 2.74 Å, 4 Pd (2 at 2.81 and 2 at 2.84 Å) and 2 Pt at 2.83 Å [cuboctahedron]", "Pt": "6 Mn (2 at 2.69 and 4 at 2.74 Å) and 6 Pd (2 at 2.73 and 4 at 2.83 Å) [cuboctahedron]"}, "lowest_mixture_of_other_formulas": [{"formula": "MnPd2", "space_group": "Pnma", "share_of_atoms": 0.6, "formation_energy_eV_per_atom": -0.454, "structure_is_from": "the Materials Project"}, {"formula": "Mn2PdPt", "space_group": "I4/mmm", "share_of_atoms": 0.4, "formation_energy_eV_per_atom": -0.663, "structure_is_from": "the Materials Project"}], "energy_above_that_mixture_meV_per_atom": 13}, "structure": {"cell": {"a": 14.083, "b": 4.007, "c": 5.456, "beta": 105.62}, "sites": [["Mn", "4i", 0.1983, 0, 0.6071], ["Mn", "4i", 0.4056, 0, 0.186], ["Pd", "2a", 0, 0, 0], ["Pd", "4i", 0.2045, 0, 0.1103], ["Pd", "4i", 0.3937, 0, 0.6795], ["Pt", "2c", 0, 0, 0.5]], "relaxed_in": "r²SCAN", "before_relaxation": {"source": "a calculated one from the Alexandria database", "space_group": "C2/m", "cell": {"a": 14.229, "b": 4.094, "c": 5.49, "beta": 108.31}, "sites": [["Mn", "4i", 0.1974, 0, 0.6146], ["Mn", "4i", 0.4085, 0, 0.1755], ["Pd", "2a", 0, 0, 0], ["Pd", "4i", 0.2062, 0, 0.1166], ["Pd", "4i", 0.3906, 0, 0.6659], ["Pt", "2c", 0, 0, 0.5]]}}, "run_times": {"relaxation_and_ground_state": ["The learned potential PET-OMat, first guess at the structure, which DFT may not use (10 atoms): 11 s on 4 vCPUs (AMD EPYC).", "r²SCAN single point (10 atoms, 72 k-points, spin-polarised): 19 s on 4 vCPUs (AMD EPYC).", "r²SCAN single point, 42 runs (spin-polarised): from 8 s (10 atoms, 240 k-points, light settings) to 58 s (20 atoms, 120 k-points, light settings) on 16 vCPUs, summing to 14 min.", "r²SCAN relaxation, 3 runs (spin-polarised, 5 steps): from 27 s (10 atoms, 240 k-points) to 50 s (10 atoms, 648 k-points) on 16 vCPUs (AMD EPYC), summing to 2.0 min.", "r²SCAN single point with band energies (20 atoms, 288 k-points, bands at 232 k-points, spin-polarised): 88 s on 16 vCPUs (AMD EPYC).", "r²SCAN single point with density of states (20 atoms, 72 k-points, 576-point k-mesh for the density of states, spin-polarised): 41 s on 16 vCPUs (AMD EPYC).", "r²SCAN+SOC single point with density of states (20 atoms, 72 k-points, 576-point k-mesh for the density of states): 2.4 min on 16 vCPUs (AMD EPYC).", "Together these used 5.6 vCPU-hours."]}}